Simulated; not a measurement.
{"step": "CH3N* → CH3* + N*", "face": "Mo(321)", "about": "Part of a network of reactions for the thermal atomic layer deposition of Mo on itself. The slab was cut from the crystal at rev-vdW-DF2's lattice (a = 3.149 Å), and is 8.2 Å thick, with its lowest 45% of atoms held. It has narrow (110) terraces, between close-packed steps. In rev-vdW-DF2's tests of this slab with Cl, CO and an adatom, a finer k-mesh than the energies' moved an energy of adsorption by up to 0.02 eV (0.9%), a wider cell (where the site was the same) by 0.010 eV (0.5%), and more held layers by 0.007 eV (0.4%), where the percentages are of those energies' mean size.", "method": "Plane-wave PAW DFT in our DFT code. rev-vdW-DF2 made the structures and vibrations, from starts that learned potentials proposed, and r²SCAN+rVV10, optB88-vdW and RPBE are single points on those structures. optB88-vdW is close kin to rev-vdW-DF2, so their agreement shows little, and RPBE has no dispersion, so it binds large fragments too weakly. A star marks what is adsorbed. Each fragment is alone in its cell on a clean face, where a film that grows is crowded and rough. Energies are electronic, with no zero-point energy unless they say so. The slab is Mo66, with its lowest 30 atoms held, in a cell of 1.11 nm² by 25 Å, with a dipole correction. Its k-mesh is 2×2 shifted for structures and 3×3 for energies, which are extrapolated from a Gaussian smearing of 0.2 eV. Each energy had a search for lower electronic states. rev-vdW-DF2's also tested for a magnet, and the other methods have spin only where it found one. Wavenumbers are with the slab held still, so by the reduced mass the stretch of a bond to one of its atoms is too low, by up to about half where that atom is much the lighter. Reactants and products are each at their lowest found, and apart, from runs that aren't among those timed here. Atoms count as bonded within 1.22 times the sum of their covalent radii plus 0.1 Å, and hollows of different stacking aren't told apart.", "search": "The learned potential PET-MAD began 18 scans and 40 guesses with the bonds half made, and refined the lowest, which it also tried at 24 other places. Another learned potential climbed from 32 copies of the lowest tops. DFT tried 4 of the lowest paths, and a lower one may exist. Moves between sites and conformers are taken to be faster than the step. One calculator jumped between all these structures, which is the likely cause of any warning on its trajectory's energy.", "known_errors": ["Against 15 barriers of small molecules on Ru, Rh, Ir and NiAl, derived from measurements (three are those of functionals that match molecular beams, one of them RPBE), the mean absolute error was 0.41 eV (46% of the mean size) in rev-vdW-DF2, 0.50 (55%) in r²SCAN+rVV10, 0.35 (39%) in optB88-vdW and 0.16 (18%) in RPBE. On average rev-vdW-DF2 put the 7 from the gas 0.56 eV (77%) too low, the 5 splittings on the surface 0.29 eV (31%) too low and the 3 recombinations 0.28 eV (22%) too high. In rev-vdW-DF2, 29 differences between them of over 0.2 eV (0.87 on average) were 58% off, and 86% had the right sign. So rev-vdW-DF2 missed our pass mark (0.2 eV and 25%, with differences under 50% off and 85% right in sign). RPBE met it. Trends between faces are barely tested. No measured case had a halogen, a precursor or a large ligand, or was on Mo or a silicide.", "A random 162 steps were searched again on PET-MAD alone, about three times as hard and from another seed. In rev-vdW-DF2 its top was over 0.1 eV lower (about 14% of a typical barrier) in 24, and that much higher in 11. Only 10 of the lower ones were converged saddles that lead to the products, and those were at most 0.5 eV lower.", "As a test of the program alone, VASP made r²SCAN+rVV10 single points on the same structures for 1099 steps of smaller fragments without spin. Its barriers differed from our DFT code's by a mean 0.004 eV (0.6% of their mean size), and by at most 0.03."], "outcome": "The top is a saddle that was converged on DFT's forces, with a negative curvature along its mode. DFT relaxations from its two sides gave the structures before and after it. Those could stop at 0.05 eV/Å, so either may be a shelf and no true minimum.", "top_above_the_reactants_eV": {"rev-vdW-DF2": 1.47, "r²SCAN+rVV10": 1.61, "optB88-vdW": 1.5, "RPBE": 1.67, "range": "0.20 eV, 13% of their mean size (0.14 eV without RPBE)"}, "reaction_energy_eV": {"rev-vdW-DF2": -0.67, "r²SCAN+rVV10": -0.83, "optB88-vdW": -0.66, "RPBE": -0.67, "range": "0.17 eV, 24% of their mean size (0.17 eV without RPBE)", "signs": "agree"}, "rates": {"about": "By transition-state theory, at kT/h over the highest in free energy of the top and the two sides, with no tunnelling, diffusion or count of equivalent paths. Where two fragments meet, a constant is per site, and is to be multiplied by both coverages. The adsorbate's atoms vibrate harmonically on a rigid slab, with imaginary modes and those under 50 cm⁻¹ raised to that, which understates the entropy of what is loosely bound.", "°C": [200, 300, 400], "forward": {"rev-vdW-DF2_zero_point_change_to_the_top_eV": -0.11, "rev-vdW-DF2_prefactor_over_the_top_at_300_°C_per_s": "2.7e+12", "log10_rate_constant_per_s": {"rev-vdW-DF2": [-2.1, 0.5, 2.3], "r²SCAN+rVV10": [-3.6, -0.8, 1.3], "optB88-vdW": [-2.4, 0.2, 2.1], "RPBE": [-4.3, -1.3, 0.8], "range": [2.2, 1.8, 1.5], "range_without_RPBE": [1.5, 1.3, 1.0]}}, "backward": {"rev-vdW-DF2_zero_point_change_to_the_top_eV": 0.01, "rev-vdW-DF2_prefactor_over_the_top_at_300_°C_per_s": "5.2e+12", "log10_rate_constant_per_s": {"rev-vdW-DF2": [-10.2, -6.2, -3.4], "r²SCAN+rVV10": [-13.4, -8.8, -5.6], "optB88-vdW": [-10.4, -6.3, -3.5], "RPBE": [-12.4, -8.0, -4.9], "range": [3.2, 2.6, 2.2], "range_without_RPBE": [3.2, 2.6, 2.2]}}}, "in_rev-vdW-DF2": {"apart": {"CH3N*": "N to 3 Mo", "CH3*": "C to 2 Mo", "N*": "N to 3 Mo"}, "along_the_path": {"before": {"eV_against_the_top_on_the_structures_mesh": -1.0, "parting_C1–N5_Å": 1.46, "bonded": "C to 1 Mo; N to 4 Mo"}, "top": {"eV_against_the_top_on_the_structures_mesh": 0.0, "parting_C1–N5_Å": 1.95, "bonded": "C to 1 Mo; N to 4 Mo"}, "after": {"eV_against_the_top_on_the_structures_mesh": -2.01, "parting_C1–N5_Å": 3.06, "bonded": "C to 2 Mo; N to 4 Mo"}}, "at_the_top": {"bonds_to_the_slab_Å": {"C1–Mo(s)": [2.36], "N5–Mo(s)": [2.08, 2.09, 2.11, 2.14]}, "own_bonds_Å": {"C1–H2": 1.09, "C1–H3": 1.12, "C1–H4": 1.09}, "bader_charge_e": -1.17, "bader_charges_e": {"C1": -0.12, "H2": 0.05, "H3": -0.0, "H4": 0.05, "N5": -1.15}, "work_function_eV": {"clean": 4.45, "with_it": 4.25}, "d_band_centre_of_the_bonded_atoms_when_clean_eV": -0.2, "largest_move_of_a_slab_atom_Å": 0.21, "wavenumbers_cm-1": "593i 116 211 257 312 397 474 706 757 1122 1315 1383 2709 3026 3108", "structure_Å": "C1 0.00 0.00 1.87; H2 -0.28 1.01 2.17; H3 -0.74 -0.73 2.29; H4 1.02 -0.28 2.14; N5 0.33 0.53 0.02; Mo(s) -0.91 -1.21 0.06; Mo(s) -1.00 1.33 -1.41; Mo(s) 1.10 -0.65 -1.53; Mo(s) 1.84 1.80 -0.65"}}, "run_times": ["a search for a fragment's poses with the learned potential PET-MAD (71 atoms): 100 s on 16 vCPUs (AMD EPYC).", "a search for a step's saddles with the learned potential PET-MAD (71 atoms): 492 s on 16 vCPUs (AMD EPYC).", "rev-vdW-DF2 search for a saddle and its ends in our DFT code, with the learned potential PET-MAD choosing the steps, 2 runs (71 atoms): 456 to 643 s each on 16 vCPUs (AMD EPYC).", "rev-vdW-DF2 relaxation of a slab in our DFT code (66 atoms): 29 s on 16 vCPUs (AMD EPYC).", "rev-vdW-DF2 single point on a slab in our DFT code, with a search for lower electronic states, 3 runs (66 to 71 atoms): 16 to 300 s each on 16 vCPUs (AMD EPYC).", "r²SCAN+rVV10 single point on a slab in our DFT code, with a search for lower electronic states, 2 runs (66 to 71 atoms): 117 to 148 s each on 16 vCPUs (AMD EPYC).", "optB88-vdW single point on a slab in our DFT code, with a search for lower electronic states, 2 runs (66 to 71 atoms): 36 to 78 s each on 16 vCPUs (AMD EPYC, Intel Xeon).", "RPBE single point on a slab in our DFT code, with a search for lower electronic states, 2 runs (66 to 71 atoms): 34 to 84 s each on 16 vCPUs (AMD EPYC, Intel Xeon).", "searches for saddles and their ends with a learned potential, and not DFT (71 atoms): 30 s on one shared H100.", "rev-vdW-DF2 force constants of an adsorbate by finite differences in our DFT code (71 atoms): 456 s on 16 vCPUs (AMD EPYC)."]}